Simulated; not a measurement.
{"formula": "C9H8N2S5", "space_group": "P-1", "property": "relaxed structure and formation energy", "method": {"name": "r²SCAN+rVV10", "program": "dft", "known_error": "On molecular and organic crystals with hydrogen in our tests, none with a Hubbard U, it put 14 formation energies 0.1 eV per atom below their measured enthalpies, and made volumes 5% too small, on average. Its competing phases and elements may have used any of our builds. Put on one zero, their energies agreed within 0.13 meV per atom in nine of ten, but about one magnetic run in fifty ended in another state."}, "notes": ["The hull is built from a list of measured and predicted phases of these elements, in the same method. Most of those were relaxed by a learned potential and then loosely by DFT, which in a few left the potential's cell as it was.", "The formation energy leaves out zero-point energy, which matters with so much hydrogen.", "The cohesive energy is relative to free atoms, and not to free molecules.", "An organic compound can lie far above the hull and still keep, since its bonds change only over high barriers.", "The groups are judged by their atoms' distances, and leave out bonds to metals.", "A label such as C1 counts that element's sites, in the structure's order.", "The formation energy is relative to graphite, H₂ molecules, N₂ molecules and orthorhombic S₈.", "Our list of phases has no other structure of this formula, so none was compared.", "In a crystal of molecules, the gap in r²SCAN+rVV10 was typically 35 to 45% narrower than by G₀W₀ in our tests."], "values": {"formation_energy_eV_per_atom": 0.088, "energy_above_hull_meV_per_atom": 276, "cohesive_energy_eV_per_atom": 4.62, "band_gap_eV": 2.23, "gap_is_direct": false, "least_direct_gap_eV": 2.27, "density_g_per_cm3": 1.66, "volume_Å3_per_atom": 12.71, "magnetic_order": "none", "covalent_groups_of_non_metals_per_formula_unit": {"C9H8N2S5": 1}, "dimensions_of_bonding": 0, "is_polar": false, "nearest_neighbours_Å": {"C–H": 1.09, "C–N": 1.16, "C–C": 1.39, "C–S": 1.67}, "neighbours": {"C1 and C8": "2 H at 1.09 Å (107 to 108° apart) and 2 C at 1.45 to 1.53 Å (C–C–C 111 to 112°)", "C2 and C4": "2 H at 1.09 Å (107 to 108° apart), 1 C at 1.53 Å and 1 S at 1.81 to 1.82 Å (C–C–S 111 to 114°)", "C3 and C5": "1 N at 1.16 Å and 1 C at 1.45 Å (N–C–C 178 to 179°)", "C6 and C7": "1 C at 1.39 to 1.42 Å and 2 S at 1.67 to 1.73 Å", "C9": "2 C at 1.39 and 1.42 Å (118° apart) and 1 S at 1.76 Å", "H1, H2, H3, H4, H5, H6, H7 and H8": "1 C at 1.09 Å", "N1 and N2": "1 C at 1.16 Å", "S1 and S4": "2 C at 1.72 to 1.82 Å (100 to 103° apart)", "S2": "1 C at 1.67 Å", "S3 and S5": "1 C at 1.72 to 1.73 Å and 1 S at 2.08 Å (C–S–S 94 to 97°)"}, "lowest_mixture_of_other_formulas": [{"formula": "(NH4)2S5", "space_group": "P2_1/c", "share_of_atoms": 0.625, "formation_energy_eV_per_atom": -0.3, "structure_is_from": "the Materials Project"}, {"formula": "C", "share_of_atoms": 0.375}], "energy_above_that_mixture_meV_per_atom": 276}, "measured": ["Measured at 120 K: a = 8.022 Å, b = 8.977 Å, c = 9.480 Å, α = 91.25°, β = 112.43° and γ = 92.42° (Fang et al., Acta Crystallographica E, 2007; COD 2215559). The relaxed volume is 3.1% smaller. In the measured cell, the relaxed fractional coordinates put every atom but H within 0.09 Å of its measured place, and every H within 0.20 Å. A measured place of H is often rough, above all where it was found with X-rays, which hardly see H and put it too near the atom that it is bonded to.", "Measured: volume 13.12 Å³/atom (120 K, diffraction)."], "structure": {"cell": {"a": 7.959, "b": 8.876, "c": 9.328, "alpha": 91.25, "beta": 112, "gamma": 92.17}, "sites": [["C", "2i", 0.0257, 0.4128, 0.2665], ["C", "2i", 0.0457, 0.244, 0.2457], ["C", "2i", 0.1235, 0.558, 0.6853], ["C", "2i", 0.244, 0.1727, 0.8303], ["C", "2i", 0.3344, 0.383, 0.0239], ["C", "2i", 0.3402, 0.1749, 0.5063], ["C", "2i", 0.3708, 0.862, 0.2913], ["C", "2i", 0.3999, 0.2579, 0.9605], ["C", "2i", 0.4375, 0.1158, 0.6488], ["H", "2i", 0.0012, 0.4664, 0.1564], ["H", "2i", 0.0832, 0.8107, 0.8299], ["H", "2i", 0.1429, 0.225, 0.191], ["H", "2i", 0.1498, 0.4663, 0.3517], ["H", "2i", 0.1447, 0.1229, 0.8727], ["H", "2i", 0.1738, 0.2468, 0.7371], ["H", "2i", 0.4656, 0.1813, 0.0533], ["H", "2i", 0.5023, 0.3026, 0.9185], ["N", "2i", 0.2436, 0.5358, 0.648], ["N", "2i", 0.2776, 0.4813, 0.0725], ["S", "2i", 0.1081, 0.1419, 0.4229], ["S", "2i", 0.2161, 0.92, 0.128], ["S", "2i", 0.2904, 0.7604, 0.4104], ["S", "2i", 0.325, 0.0161, 0.7499], ["S", "2i", 0.4597, 0.2774, 0.4182]], "relaxed_in": "r²SCAN+rVV10", "before_relaxation": {"source": "a measured one from the Crystallography Open Database", "space_group": "P-1", "cell": {"a": 8.022, "b": 8.977, "c": 9.48, "alpha": 91.25, "beta": 112.43, "gamma": 92.42}, "sites": [["C", "2i", 0.0269, 0.4064, 0.2654], ["C", "2i", 0.0486, 0.2396, 0.2481], ["C", "2i", 0.1228, 0.5652, 0.6858], ["C", "2i", 0.2483, 0.1704, 0.8287], ["C", "2i", 0.3355, 0.3781, 0.0228], ["C", "2i", 0.343, 0.1731, 0.5087], ["C", "2i", 0.3678, 0.8608, 0.2905], ["C", "2i", 0.4029, 0.255, 0.9581], ["C", "2i", 0.44, 0.116, 0.6492], ["H", "2i", 0.002, 0.452, 0.17], ["H", "2i", 0.06, 0.807, 0.813], ["H", "2i", 0.132, 0.221, 0.206], ["H", "2i", 0.137, 0.454, 0.342], ["H", "2i", 0.159, 0.127, 0.863], ["H", "2i", 0.189, 0.24, 0.749], ["H", "2i", 0.46, 0.189, 0.034], ["H", "2i", 0.488, 0.3, 0.924], ["N", "2i", 0.2398, 0.5447, 0.6484], ["N", "2i", 0.2792, 0.4721, 0.0718], ["S", "2i", 0.1102, 0.1409, 0.4245], ["S", "2i", 0.2144, 0.9171, 0.1291], ["S", "2i", 0.2898, 0.7609, 0.4095], ["S", "2i", 0.3285, 0.0163, 0.7487], ["S", "2i", 0.4615, 0.2736, 0.4209]]}}, "notes_on_the_results": {"notes": ["DFT reaches this structure both by itself and after a learned potential has taken the relaxation's first steps. No distortion of lower symmetry was looked for, except any that an order of spins or orbitals brings, so the crystal may be unstable against one.", "The strongest bonds, judged by their lengths, form separate C₉H₈N₂S₅ groups, and the shortest contact between those is H–N at 2.50 Å. Between atoms other than H it is N–S at 3.09 Å.", "No moments survive from a start with parallel spins.", "The band gap is indirect, from the zone-boundary point k = (0.5, 0, 0) to the zone-boundary point k = (0, 0.5, −0.5). The least direct gap lies at the zone-boundary point k = (0, 0.5, −0.5). Here k is in the reciprocal axes of the conventional cell."]}, "run_times": {"relaxation_and_ground_state": ["The learned potential PET-MAD, first guess at the structure, which DFT may not use (48 atoms): 28 s on 4 vCPUs (AMD EPYC).", "r²SCAN+rVV10 single point, 2 runs (48 atoms, 18 k-points, spin-polarised): 11 to 15 s each on 16 vCPUs (Intel Xeon).", "r²SCAN+rVV10 relaxation, 3 runs (48 atoms): from 16 s (12 k-points, 10 steps) to 38 s (72 k-points, 2 steps) on 16 vCPUs (Intel Xeon), summing to 88 s.", "r²SCAN+rVV10 single point with band energies, 3 runs (48 atoms, 3×3×3 k-mesh): from 12 s (bands at 15 k-points) to 36 s (bands at 107 k-points) on 16 vCPUs (Intel Xeon), summing to 63 s.", "Together these used 49 vCPU-minutes."]}}